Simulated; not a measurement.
{"formula": "NaMnBr2Cl", "space_group": "Cmcm", "property": "refractive index and optical absorption", "method": {"name": "r²SCAN+U+rVV10 by independent particles, moved to HSE06's gap, without excitons, local fields, phonons or spin–orbit coupling", "program": "dft", "known_error": "We have no test on magnets, and in our tests on 54 other crystals with direct gaps over 1.2 eV, it missed the refractive index measured below the gap by 3% on average."}, "notes": ["In a magnet one shift for all transitions is crude, and those within an ion's own shell, which colour many such crystals, are missing.", "The onsets share the error of HSE06's gap. We have no test on such salts of divalent manganese, and in our tests on ten ionic halides without moments, to which it gave 4 to 6 eV, HSE06 was 1.1 to 2.6 eV narrower than the measured band gap.", "The remaining notes are on the crystal's structure and ground state.", "In our tests on five chlorides and bromides, the gap in r²SCAN with a U was up to 1.5 eV too narrow.", "r²SCAN+U+rVV10 can choose the wrong magnetic order, or give one to a crystal that really has none."], "structure": {"cell": {"a": 3.889, "b": 12.908, "c": 9.551}, "sites": [["Na", "4c", 0, 0.2712, 0.25], ["Mn", "4a", 0, 0, 0], ["Br", "8f", 0, 0.3632, 0.5593], ["Cl", "4c", 0, 0.9263, 0.25]], "relaxed_in": "r²SCAN+U+rVV10 (U = 1.7 eV on Mn)", "starting_structure": "a calculated one from the Alexandria database"}, "values": {"refractive_index_at_long_wavelengths": 1.87, "electronic_permittivity": 3.48, "refractive_index_at_589_nm": 1.91, "refractive_index_at_589_nm_by_polarisation": {"along a": 1.93, "along b": 1.91, "along c": 1.88}, "birefringence_at_long_wavelengths": 0.045, "birefringence_at_589_nm": 0.05, "abbe_number": 31, "onset_of_direct_absorption_at_1_per_μm_eV": 5.07, "onset_above_band_gap_eV": 0.59, "onset_of_direct_absorption_at_10_per_μm_eV": 5.3, "direct_absorption_at_589_nm_per_μm": 0, "efficiency_of_an_ideal_solar_cell_0.5_μm_thick_by_direct_absorption_percent": 0.0}, "ground_state": {"method": "r²SCAN+U+rVV10", "program": "dft", "energy_above_hull_meV_per_atom": 20, "magnetic_order": "antiferromagnetic"}, "notes_on_the_results": {"notes": ["Every transition is moved up by 0.63 eV, which makes the least direct gap 4.48 eV, as in HSE06. That is also its band gap.", "The transition across r²SCAN+U+rVV10's least direct gap is forbidden or nearly so: its Kane energy 2|p|²/m is under 0.01 eV. The first transition at that point whose mean Kane energy is 1 eV or more lies 0.78 eV higher.", "Direct absorption that is under 1 per μm, but can still matter in a thick piece, begins at the least direct gap of 4.48 eV.", "Some polarisation reaches 1 per μm at 5.00 eV, and at 5.17 eV all of them do, a spread of 0.17 eV. By axis, it is first reached at 5.06 eV along a, 5.00 eV along b and 5.17 eV along c.", "Up to 11 eV, the mean ε₂, smoothed by 0.1 eV, has a peak of 4.4 at 8.0 eV."]}, "run_times": {"this_property": ["HSE06 single point with band energies (20 atoms, 12 k-points, bands at 6 k-points, spin-polarised): 38 s on 16 vCPUs (Intel Xeon).", "r²SCAN+U+rVV10 single point with independent-particle optics (20 atoms, 80 k-points, 20-point k-mesh for the optics, 198 bands, k·p interpolation between the k-points, spin-polarised): 2.0 min on 16 vCPUs (Intel Xeon).", "r²SCAN+U+rVV10 single point with independent-particle optics (20 atoms, 80 k-points, 1 k-point for the optics, 65 empty bands, spin-polarised): 41 s on 16 vCPUs (Intel Xeon).", "Together these used 53 vCPU-minutes."]}}